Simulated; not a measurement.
{"formula": "FeNiRuAl", "space_group": "F-43m", "property": "Mössbauer parameters", "of": {"nucleus": "99Ru"}, "method": {"name": "r²SCAN", "program": "dft", "known_error": "In our tests its isomer shifts missed 11 measured ones by 0.06 mm/s on average, of a range of 1.9."}, "notes": ["The parameters are for atoms at rest. Velocities are for the γ ray of 89.4 keV.", "The hyperfine field rests on the calculated magnetic order, leaves out its orbital and dipolar parts, which can be as large, and isn't given as a value. In our tests on two oxides, with parallel spins, it was 0.9 and 2.9 times the measured one.", "The isomer shift is against Ru metal, from the density at the nucleus by a straight line that is fitted to the measured shifts of 11 sites. Four of those are complex ions, which we calculated in salts of our own choice.", "The remaining notes are on the crystal's structure and ground state.", "r²SCAN puts the magnetic metals Cr, Fe and Co too low in energy beside many of their compounds, so one that has been made can seem unstable, most of all where that element is among its competing phases.", "r²SCAN can give a metal moments that are too large, or that the real one lacks, and can choose the wrong order."], "caution": "The crystal's structure or ground state is in some doubt; see the notes after the results.", "structure": {"cell": {"a": 5.852}, "sites": [["Fe", "4a", 0, 0, 0], ["Ni", "4c", 0.25, 0.25, 0.25], ["Ru", "4d", 0.75, 0.75, 0.75], ["Al", "4b", 0.5, 0.5, 0.5]], "relaxed_in": "r²SCAN", "starting_structure": "a calculated one from the Open Quantum Materials Database"}, "values": {"sites": {"Ru": {"isomer_shift_mm_per_s": -0.23, "quadrupole_coupling_mm_per_s": 0, "contact_hyperfine_field_T": null}}}, "ground_state": {"method": "r²SCAN", "program": "dft", "energy_above_hull_meV_per_atom": 24, "magnetic_order": "ferromagnetic"}, "notes_on_the_results": {"notes": ["At Ru the calculation gives a contact hyperfine field of −37.0 T, counted as positive along the crystal's net spin moment.", "By Löwdin's projections, Ru's d orbitals hold 7.67 electrons. These counts move charge from anions to cations, so they compare only between sites with like neighbours, and to about 0.03 electron.", "The remaining notes are on the crystal's structure and ground state.", "The ground state leaves out spin–orbit coupling, which is strong on Ru, and can change or remove the moments, and with them the order and any gap."]}, "run_times": {"this_property": ["r²SCAN single point with electric field gradients (4 atoms, 27×27×27 k-mesh, spin-polarised): 56 s on 16 vCPUs (Intel Xeon).", "r²SCAN single point with electric field gradients (4 atoms, 20×20×20 k-mesh, spin-polarised): 86 s on 4 vCPUs (Intel Xeon).", "r²SCAN single point (4 atoms, 16×16×16 k-mesh, spin-polarised): 30 s on 4 vCPUs (AMD EPYC).", "Together these used 23 vCPU-minutes."]}}